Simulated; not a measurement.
{"formula": "Cr3NiRh4", "space_group": "I4/mmm", "property": "magnetic moments under pressure", "method": {"name": "r²SCAN, from cells of slightly less and more volume with the shape and atoms relaxed, at 0 K", "program": "dft", "known_error": "In our tests of r²SCAN on three strongly magnetic metals, the net moment's fall with pressure was within 12% of the measured one in two of them, but three times too small in YFe₂, and in 29 crystals whose d ln m/d ln V was 1 or more, another meta-GGA found no magnetic order in half, and typically differed by a factor of two in the rest."}, "notes": ["r²SCAN can give V, Cr or Mn moments that are too large, or that the real metal lacks, and may then make it far too soft. In one test, on ten metals in which a third or more of the atoms were of those elements and had at least 1 μB, three bulk moduli were 24 to 43% below the measured ones, and the rest within 18%.", "The remaining notes are on the crystal's structure and ground state.", "r²SCAN puts the magnetic metals Cr, Fe and Co too low in energy beside many of their compounds, so one that has been made can seem unstable, most of all where that element is among its competing phases.", "r²SCAN can give a metal moments that are too large, or that the real one lacks, and can choose the wrong order.", "r²SCAN's large moments on Cr made several metals' volumes over 5% too large in our tests."], "structure": {"cell": {"a": 3.8, "c": 14.576}, "sites": [["Cr", "2a", 0, 0, 0], ["Cr", "4e", 0, 0, 0.2506], ["Ni", "2b", 0, 0, 0.5], ["Rh", "8g", 0, 0.5, 0.1227]], "relaxed_in": "r²SCAN", "starting_structure": "a calculated one from the Alexandria database"}, "values": {"log_moment_slope_with_log_volume": 1.99, "hydrostatic_bulk_modulus_GPa": 194}, "ground_state": {"method": "r²SCAN", "program": "dft", "energy_above_hull_meV_per_atom": 28, "magnetic_order": "antiferromagnetic"}, "notes_on_the_results": {"notes": ["With 2% less and more volume (steps of 0.02 in ln V), and the shape and atoms relaxed, in the same magnetic order, the pressure changes by +4.07 and −3.69 GPa, which is a bulk modulus of 194 GPa. Each 1% of volume changes a by 0.35% and c by 0.29%.", "The integral of the spin density's size, which is 1.31 μB per atom, changes by −4.16% when squeezed and by +3.79% when stretched, so d ln m/d ln V is 1.99."]}, "run_times": {"this_property": ["r²SCAN relaxation in a fixed cell, 5 runs (16 atoms, 486 k-points, spin-polarised): from 20 s to 37 s (both of those: 2 steps) on 16 vCPUs, summing to 2.3 min."]}}